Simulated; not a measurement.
{"formula": "MgHf2O5", "space_group": "Cmcm", "property": "point defect", "of": {"defect": "N on O's site", "site": ["O", "8f", 0, 0.3063, 0.0672]}, "method": {"name": "r²SCAN supercell at one k-point, searched from several starting structures in PBEsol, relaxed in VASP, given its energies by single points in our DFT code, corrected for its size, and set against HSE06's band edges", "program": "VASP 6.6.1 for the supercells' structures, with our DFT code for their energies, our DFT code for the band edges and the permittivity, and pydefect 0.10.1 for the correction", "known_error": "Twenty-four acceptors' levels were 0.26 eV from measured ones on average, and mostly too deep; formation energies were 0.5 eV off for Schottky and Frenkel pairs, nearly all in halides, and a like calculation of neutral oxygen vacancies was 0.8 eV off. All those tests but the oxygen vacancies' had VASP's energies for the supercells, and not our DFT code's. The cells weren't relaxed again in our DFT code, which would usually change the energies only slightly. A capture's relaxation and emission peak are more sensitive to that."}, "notes": ["The remaining notes are on the crystal's structure and ground state.", "The gap in r²SCAN is typically 20 to 30% too narrow, by our tests."], "caution": "Some of these results are doubtful; see the notes after them.", "structure": {"cell": {"a": 3.953, "b": 10.297, "c": 10.407}, "sites": [["Mg", "4c", 0, 0.1854, 0.25], ["Hf", "8f", 0, 0.1369, 0.5684], ["O", "4c", 0, 0.7717, 0.25], ["O", "8f", 0, 0.0491, 0.1136], ["O", "8f", 0, 0.3063, 0.0672]], "relaxed_in": "r²SCAN", "starting_structure": "a guess, made by putting other elements into another crystal's structure, and relaxing or resizing it with learned potentials"}, "values": {"host_band_gap_eV": 6.45, "stable_charges": null, "transition_levels": [{"charges": "+3/+2", "above_valence_band_eV": null, "below_conduction_band_eV": null}, {"charges": "+2/0", "above_valence_band_eV": null, "below_conduction_band_eV": null}, {"charges": "0/-1", "above_valence_band_eV": 2.07, "below_conduction_band_eV": 4.38}], "formation_energy_with_fermi_level_at_valence_band_top_eV": {"+3": null, "+2": -0.16, "+1": null, "0": 2.46, "-1": 4.53}, "formation_energy_with_fermi_level_in_mid_gap_eV": 1.31, "growth_for_these_energies": {"favours_the_defect": "most", "chemical_potentials_from_elements_at_0_K_eV": {"N": -1.03, "O": -4.12}, "in_equilibrium_with": ["the phases into which the crystal would decompose, in its place", "N₂ gas at 1000 K and 1 bar", "solid HfO₂ from the Materials Project", "solid Hf₃O₃N₂ from our own calculations"]}, "unpaired_electrons": {"+3": null, "+2": 1, "0": 1, "-1": 0}, "capture_of_a_carrier": {"charge_before": 0, "captures": "electron", "zero_phonon_line_eV": 4.38, "relaxation_energy_eV": 1.32, "mean_phonon_energy_meV": 55, "huang_rhys_factor": null, "classical_barrier_to_nonradiative_capture_eV": null, "emission_peak_if_radiative_eV": 3.06, "emission_width_at_300_K_eV": 0.72}}, "ground_state": {"method": "r²SCAN", "program": "our DFT code", "energy_above_hull_meV_per_atom": 42, "magnetic_order": "none"}, "notes_on_the_results": {"notes": ["Charges from +3 to −1 were calculated, in a supercell of 80 atoms whose images lie 10.3 Å apart. There, at one mean-value k-point, away from Γ, VASP relaxed 20 defect structures with PBEsol, and then, with r²SCAN, the best at each charge that the defect held. A relaxation stops, often at its first step in the second functional, once it is predicted to gain under 4 meV more in the first or 8 meV in the second, and that gain is counted. One that runs out of steps may have up to 50 meV left. The size correction (after Kumagai and Oba) uses a static permittivity of 11.0 to 13.0 by axis. Of three sites it is on the one that is lowest at a charge of −1, by 0.28 and 0.65 eV in PBEsol. Its other charges were started only there, and on another site its levels may differ.", "Aligned by the mean electrostatic potential, HSE06's valence-band top lies 0.73 eV below r²SCAN's, and its conduction-band bottom 0.25 eV above r²SCAN's, whose gap is 5.47 eV with the supercell's settings. These values leave out spin–orbit coupling, which hardly changes the ground state's gap. Unless it is said below, a deep level stays put while those edges move, so its depth changes by that edge's shift.", "The formation energies and levels are from single points in our DFT code with r²SCAN, at the same k-point, on the structures that VASP relaxed: the perfect cell's and the defect's at charges of +3, +2, +1, 0 and −1. The elements' energies are our DFT code's too, as the chemical potentials are. The structures, the spins, the orbitals that decide which states count and the relaxation that follows a capture are VASP's. So are r²SCAN's own gap and band edges above, and the energy by which the perfect crystal traps a carrier, which therefore compares only roughly with the energies here.", "At a charge of −1, it has 3 Hf at 2.02 to 2.15 Å and 1 Mg at 2.21 Å, where O had 3 Hf at 2.06 to 2.24 Å and 1 Mg at 2.27 Å. At a charge of 0, with one unpaired electron and 67% of the atoms' spin on one N, it has 3 Hf at 2.11 to 2.25 Å and 1 Mg at 2.41 Å, where O had 3 Hf at 2.06 to 2.24 Å and 1 Mg at 2.27 Å. At a charge of +2, with one unpaired electron and 82% of the atoms' spin on one N and one O, it has 1 O at 1.37 Å and 2 Hf at 2.16 to 2.24 Å, where O had 3 Hf at 2.06 to 2.24 Å and 1 Mg at 2.27 Å (of which 1 Mg is now 3.30 Å away and 1 Hf is now 2.55 Å away), and lies 0.9 Å off the site, and one O atom has moved 1.2 Å towards the defect's site. At a charge of +3, it has 2 O at 1.46 to 1.50 Å and 2 Hf at 2.06 to 2.37 Å, where O had 3 Hf at 2.06 to 2.24 Å and 1 Mg at 2.27 Å (of which 1 Mg is now 3.41 Å away and 1 Hf is now 3.36 Å away), and lies 1.4 Å off the site.", "These energies put the crystal 42 meV per atom above its competing phases of other formulas, so it is taken as level with them, which narrows the chemical potentials' range or fixes them.", "At a charge of 0 the defect can capture an electron from the conduction-band bottom, which frees 4.38 eV. The atoms then move, by 2.9 amu^½ Å in mass-weighted distance, and give 1.32 eV to phonons, so the emission peaks at 3.06 eV. Of that relaxation, 0.39 eV is the correction for the cell's size, mostly for the ions' polarisation beyond it. The motion and its forces are only those within the cell. By the forces that set off that motion, the phonons' mean energy is 55 meV. That makes the band 0.64 eV wide at half its height in the cold, and 0.72 eV at 300 K. The classical barrier to capture and the Huang–Rhys factor are too sensitive to the small forces that were left on the initial structure to be given. Any error in HSE06's gap passes into these energies. Stiff modes rule the phonons' mean energy, so a Huang–Rhys factor made from it would be a lower bound. The electron is taken from its band's edge, though by this method it first traps itself in this crystal, by 0.32 eV, which would lower the zero-phonon line by as much. In our tests in GaN, this method's emission peaks were 0.15 to 0.9 eV too low.", "N₂ and O₂ are taken as no richer than at 1000 K and 1 bar, and all else is at 0 K. With the Fermi level near enough to the valence-band top, or less than 1.92 eV below the conduction-band bottom, its energy is below zero, so it would form until it had pushed the Fermi level back.", "By this method, the last hole at a charge of +3 is bound hardly more deeply, if at all, than one that traps itself in the perfect crystal, which gains 0.79 eV with its self-interaction avoided. So it may belong or pass to the host, and that charge may not be stable. Only the nearest neighbours are listed, so longer bonds may be left out. HSE06 often makes so wide a gap too narrow, by a few tenths of an eV or, in the widest, by over 2 eV, so levels may lie further from one edge or both than is given, and one just inside the true gap may be missed. The edges' error also passes into the formation energies of charged states, and of those with a shallow or localised carrier.", "With two or more holes, this defect may have a lower structure than the search found, since the atoms around it can then bond or move in more ways than were tried. So the values that this is likeliest to change aren't given, and the others are for the structures that were found."]}, "run_times": {"this_property": ["Our DFT code, r²SCAN single point, 7 runs: from 11 s (16 atoms, 48 k-points) to 2.6 min (80 atoms, 1 k-point, spin-polarised, charged cell) on 4 vCPUs, summing to 7.5 min.", "Our DFT code, HSE06 single point with band energies (16 atoms, 24 k-points, bands at 2 k-points): 48 s on 16 vCPUs (AMD EPYC).", "Our DFT code, r²SCAN single point with band energies (16 atoms, 96 k-points, bands at 4 k-points): 11 s on 4 vCPUs (AMD EPYC).", "Our DFT code, r²SCAN DFPT Γ-point phonons, permittivity and Born charges with their ground state (16 atoms, 48 k-points, further k-points of its own for the field's response): 34 s on 16 vCPUs (AMD EPYC).", "pydefect, finite-size charge corrections, 24 runs: 2 to 4 s each on 4 vCPUs (AMD EPYC), summing to 65 s.", "Its runs, timed or not, include those on the perfect crystal, and any on an element, but not those behind its hull of competing phases."]}}